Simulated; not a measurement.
{"formula": "Ti2CuAu2", "space_group": "C2/m", "property": "Mössbauer parameters", "of": {"nucleus": "197Au"}, "method": {"name": "r²SCAN", "program": "dft", "known_error": "Those of linear gold(I) were 11 to 38% too small, and those of square-planar gold(III) up to 1.9 mm/s off, most of all where the measured one is near zero. These runs use the DFT code's usual PAW data, as the ground state did."}, "notes": ["The hyperfine field rests on the calculated magnetic order, leaves out its orbital and dipolar parts, which can be as large, and isn't given as a value. It has hardly been tested at this nucleus, and may be several times off.", "Spin–orbit coupling is left out, which can move the gradients at and beside Au. In our tests it moved some heavy elements' by next to nothing, and Bi's in Bi₂Se₃ by over half.", "The gradients are those of the magnetic state, whose order, uneven filling of the orbitals or slight distortion can give a site a gradient or an asymmetry that the structure's symmetry forbids.", "The line was fitted to shifts from −1.47 to +2.45 mm/s, so one outside that range may be further off.", "The remaining notes are on the crystal's structure and ground state.", "r²SCAN can give a metal moments that are too large, or that the real one lacks, and can choose the wrong order."], "values": {"sites": {"Au1": {"isomer_shift_mm_per_s": null, "quadrupole_splitting_mm_per_s": -0.74, "Vzz_1e21_V_per_m2": -6.98, "asymmetry": 0.05, "Vzz_axis": "at 42° to its shortest bond (to Cu)", "contact_hyperfine_field_T": null}, "Au2": {"isomer_shift_mm_per_s": null, "quadrupole_splitting_mm_per_s": -1.48, "Vzz_1e21_V_per_m2": -13.6, "asymmetry": 0.39, "Vzz_axis": "at 38° to its shortest bond (to Ti)", "contact_hyperfine_field_T": null}}}, "structure": {"cell": {"a": 9.109, "b": 3.11, "c": 11.366, "beta": 99.29}, "sites": [["Ti", "4i", 0.0534, 0, 0.3511], ["Ti", "4i", 0.1479, 0, 0.0642], ["Cu", "4i", 0.2526, 0, 0.7469], ["Au", "4i", 0.3492, 0, 0.4408], ["Au", "4i", 0.4419, 0, 0.1534]], "relaxed_in": "r²SCAN", "starting_structure": "a calculated one from the Alexandria database"}, "ground_state": {"method": "r²SCAN", "program": "dft", "energy_above_hull_meV_per_atom": 44, "magnetic_order": "antiferromagnetic"}, "notes_on_the_results": {"notes": ["The parameters are for atoms at rest. Velocities are for the γ ray of 77.3 keV. The splitting has the sign of eQVzz, for the ground level's tabulated quadrupole moment Q of +547 mb (Stone, IAEA, INDC(NDS)-0833, 2021). A site's number counts its element's sites in the structure's order.", "At Au1 the isomer shift comes out as +4.17 mm/s.", "At Au1 the calculation gives a contact hyperfine field of size 18.2 T.", "At Au2 the isomer shift comes out as +4.95 mm/s.", "At Au2 the calculation gives a contact hyperfine field of size 42.2 T.", "By Löwdin's projections in the DFT code, Au1's d orbitals hold 9.60 electrons, and dxy + dx²−y² − (dxz + dyz)/2 − dz² is +0.04, with z along the axis of Vzz; Au2's d orbitals hold 9.56 electrons, and dxy + dx²−y² − (dxz + dyz)/2 − dz² is +0.04, with z along the axis of Vzz. These counts move charge from anions to cations, so they compare only between sites with like neighbours, and to about 0.03 electron. A positive imbalance makes Vzz more positive, but uneven p orbitals, which aren't counted, often outweigh it.", "The isomer shift is against a source in Pt, from the density at the nucleus by a straight line that is fitted to the measured shifts of 12 sites. It misses those by nearly a fifth of their range, so the shift isn't given as a value."]}, "run_times": {"this_property": ["r²SCAN single point with electric field gradients (20 atoms, 560 k-points, spin-polarised): 4.3 min on 16 vCPUs (Intel Xeon).", "r²SCAN single point with electric field gradients on a coarser k-mesh as a check (20 atoms, 300 k-points, spin-polarised): 71 s on 16 vCPUs (Intel Xeon).", "r²SCAN single point (20 atoms, 324 k-points, spin-polarised): 2.3 min on 16 vCPUs (AMD EPYC).", "Together these used 2.1 vCPU-hours."]}}